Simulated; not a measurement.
{"formula": "K2TeCl4", "space_group": "I4/mmm", "property": "band gap", "method": {"name": "HSE06, without phonons or spin–orbit coupling, but for the values that name the coupling", "program": "dft", "known_error": "In our tests on 150 semiconductors to which it gave 1 to 4 eV, HSE06 missed the measured gap by 0.3 eV on average, and was up to about 1 eV too narrow in ionic ones."}, "notes": ["HSE06's band edges were sought on its k-mesh, at points where the ground state's bands lie at or near their edges, and where its own levels pointed to a narrower gap. So a place that symmetry doesn't fix is usually taken from those bands, and is only rough.", "The change that spin–orbit coupling makes to the gap is from HSE06 made self-consistent with it.", "Coordinates of k are in the reciprocal axes of the conventional cell."], "values": {"band_gap_eV": 2.94, "gap_type": "indirect", "valence_top_at": "zone-boundary point k = (0, 0, 1)", "conduction_bottom_at": "near k = (0.55, 0, 0)", "least_direct_gap_eV": 3.09, "least_direct_gap_at": "near k = (0.67, 0, 0)", "band_gap_with_spin_orbit_eV": 2.97, "least_direct_gap_with_spin_orbit_eV": 3.11}, "structure": {"cell": {"a": 7.247, "c": 7.954}, "sites": [["K", "4d", 0, 0.5, 0.25], ["Te", "2a", 0, 0, 0], ["Cl", "8h", 0.2542, 0.2542, 0]], "relaxed_in": "r²SCAN+rVV10", "starting_structure": "a calculated one from the Alexandria database"}, "ground_state": {"method": "r²SCAN+rVV10", "program": "dft", "energy_above_hull_meV_per_atom": 50, "band_gap_eV": 2.19, "band_gap_with_spin_orbit_eV": 2.21, "magnetic_order": "none"}, "run_times": {"this_property": ["HSE06 single point with band energies, 2 runs (7 atoms): 5 s (3×3×3 k-mesh, bands at 2 k-points) and 7 s (75 k-points, bands at 6 k-points) on 16 vCPUs (Intel Xeon 6975P-C).", "HSE06+SOC single point with band energies (7 atoms, 3×3×3 k-mesh, bands at 2 k-points): 27 s on 16 vCPUs (AMD EPYC).", "Together these used 10 vCPU-minutes."]}}